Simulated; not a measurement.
{"formula": "Sc3Ag4Ge4", "space_group": "Immm", "property": "relaxed structure and formation energy", "method": {"name": "r²SCAN", "program": "dft", "known_error": "On alloys and other crystals with few anions or none in our tests, it missed measured formation enthalpies by 0.05 eV per atom and volumes by 1.5% on average. Its competing phases and elements may have used any of our builds. Put on one zero, their energies agreed within 0.13 meV per atom in nine of ten, but about one magnetic run in fifty ended in another state."}, "notes": ["A learned potential took the relaxation's first steps, and DFT finished it. No distortion of lower symmetry was looked for, except any that an order of spins or orbitals brings, so the crystal may be unstable against one.", "The hull is built from a list of measured and predicted phases of these elements, in the same method. Most of those were relaxed by a learned potential and then loosely by DFT, which in a few left the potential's cell as it was.", "In our tests the cohesive energies of 22 transition metals missed by 0.4 eV per atom on average, and a compound carries its elements' errors in proportion.", "The states at the Fermi level are averaged over about 0.1 eV.", "A label such as Sc1 counts that element's sites, in the structure's order.", "The formation energy is relative to hcp Sc (ferromagnetic in r²SCAN, unlike the real metal; the moments lower that metal by about 40 meV per Sc atom), fcc Ag and diamond Ge.", "Our list of phases has no other structure of this formula, so none was compared."], "values": {"formation_energy_eV_per_atom": -0.399, "energy_above_hull_meV_per_atom": 93, "cohesive_energy_eV_per_atom": 3.95, "band_gap_eV": 0.0, "states_at_fermi_level_per_eV_per_atom": 0.26, "unenhanced_sommerfeld_coefficient_mJ_per_K2_per_mol_of_atoms": 0.61, "density_g_per_cm3": 6.98, "volume_Å3_per_atom": 18.54, "magnetic_order": "none", "dimensions_of_bonding": 3, "is_polar": false, "nearest_neighbours_Å": {"Ag–Ge": 2.52, "Sc–Ge": 2.98}, "neighbours": {"Sc1": "6 Ge (2 at 3.00 and 4 at 3.06 Å) and 8 Ag at 3.46 Å", "Sc2": "6 Ge (4 at 2.98 and 2 at 3.05 Å), 6 Ag (4 at 3.04 and 2 at 3.20 Å) and 1 Sc at 3.41 Å", "Ag": "4 Ge (1 at 2.52, 2 at 2.59 and 1 at 2.63 Å), 3 Ag (1 at 2.83 and 2 at 3.10 Å) and 5 Sc (2 at 3.04, 1 at 3.20 and 2 at 3.46 Å)", "Ge1": "2 Ag at 2.52 Å, 1 Ge at 2.56 Å and 6 Sc (4 at 2.98 and 2 at 3.06 Å)", "Ge2": "6 Ag (4 at 2.59 and 2 at 2.63 Å) and 3 Sc (1 at 3.00 and 2 at 3.05 Å)"}, "lowest_mixture_of_other_formulas": [{"formula": "ScAgGe", "space_group": "P-62m", "share_of_atoms": 0.818, "formation_energy_eV_per_atom": -0.602, "structure_is_from": "the Materials Project"}, {"formula": "Ag", "share_of_atoms": 0.091}, {"formula": "Ge", "share_of_atoms": 0.091}], "energy_above_that_mixture_meV_per_atom": 93}, "structure": {"cell": {"a": 4.158, "b": 7.061, "c": 13.893}, "sites": [["Sc", "2a", 0, 0, 0], ["Sc", "4j", 0.5, 0, 0.3772], ["Ag", "8l", 0, 0.2993, 0.3289], ["Ge", "4h", 0, 0.1815, 0.5], ["Ge", "4i", 0, 0, 0.2163]], "relaxed_in": "r²SCAN", "before_relaxation": {"source": "a guess, made by putting other elements into another crystal's structure, and relaxing or resizing it with learned potentials", "space_group": "Immm", "cell": {"a": 4.151, "b": 7.083, "c": 13.893}, "sites": [["Sc", "2a", 0, 0, 0], ["Sc", "4j", 0.5, 0, 0.3783], ["Ag", "8l", 0, 0.2996, 0.3303], ["Ge", "4h", 0, 0.1793, 0.5], ["Ge", "4i", 0, 0, 0.2175]]}}, "notes_on_the_results": {"notes": ["The relaxed crystal is itself among the listed phases, one built by analogy with a form of Sc₃Cu₄Ge₄.", "No lower state came from starting with parallel spins."]}, "run_times": {"relaxation_and_ground_state": ["The learned potential PET-MAD, first guess at the structure, which DFT may not use (11 atoms): 11 s on 4 vCPUs (AMD EPYC).", "r²SCAN single point, 5 runs (11 atoms): from 11 s (160 k-points, spin-polarised, light settings) to 20 s (432 k-points) on 4 vCPUs, summing to 70 s.", "r²SCAN relaxation, 2 runs (11 atoms): 12 s (192 k-points, 5 steps) and 13 s (432 k-points, 4 steps) on 16 vCPUs (Intel Xeon).", "r²SCAN single point with band energies (11 atoms, 240 k-points, bands at 171 k-points): 17 s on 16 vCPUs (Intel Xeon).", "Together these used 17 vCPU-minutes."]}}